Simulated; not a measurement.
{"formula": "Er(ClO4)3·H2O", "space_group": "P-1", "property": "relaxed structure and formation energy", "method": {"name": "r²SCAN", "program": "our DFT code", "known_error": "On compounds of trivalent lanthanides with 4f in the core in our tests, it missed measured volumes by 1.5% and five formation enthalpies by 0.1 eV per atom on average. Its competing phases and elements may have used any of our builds. Put on one zero, their energies agreed within 0.13 meV per atom in nine of ten, but about one magnetic run in fifty ended in another state."}, "notes": ["The hull is built from a list of measured and predicted phases of these elements, in the same method. Most of those were relaxed by a learned potential and then loosely by DFT, which in a few left the potential's cell as it was.", "A label such as H1 counts that element's sites, in the structure's order.", "Our list of phases has no other structure of this formula, so none was compared.", "Er is calculated as trivalent, with its 4f electrons held in the core, so their moment and levels are left out. Its PAW file is pslibrary's, regenerated with an added f projector that was set by agreement with VASP.", "Holding 4f in the core leaves false steps in formation energy from one lanthanide to the next. In our tests against measurement, and relative to La₂O₃, the sesquioxides in plain r²SCAN are bound too weakly by 0.4 eV for each Pr, 0.25 for Nd and 0.1 for Sm, and too strongly by up to 0.1 for Tb to Er and 0.2 for Tm. Gd's and Lu's, with 4f in the valence, are 0.15 and 0.2 too weak on that scale. The steps are smaller in alloys. The energy above the hull mostly cancels these steps. A frozen 4f shell overstates the lanthanides' contraction. In our r²SCAN tests against measured cells, insulators' volumes were typically 2% too large with Pr or Nd and 1 to 2% too small with Dy to Tm, against 0.5% too large with Y, La or Lu.", "The gap in r²SCAN is usually too narrow, but the 4f levels that are left out, above all Pr's and Tb's, can really lie inside a wide gap, and make the real one narrower still."], "values": {"formation_energy_eV_per_atom": -0.668, "energy_above_hull_meV_per_atom": 96, "band_gap_eV": 6.37, "gap_is_direct": false, "least_direct_gap_eV": 6.39, "density_g_per_cm3": 3.4, "volume_Å3_per_atom": 12.42, "magnetic_order_without_4f_moments": "none", "dimensions_of_bonding": 3, "is_polar": false, "nearest_neighbours_Å": {"H–O": 0.97, "Cl–O": 1.41, "Er–O": 2.26}, "neighbours": {"Er": "8 O at 2.26 to 2.46 Å", "H1": "1 O at 0.97 Å, facing 1 O at 2.36 Å (O–H···O 133°)", "H2": "1 O at 0.97 Å, facing 1 O at 1.90 Å (O–H···O 169°)", "Cl1, Cl2 and Cl3": "4 O at 1.41 to 1.47 Å", "O1, O3, O4, O7, O8, O9 and O13": "1 Cl at 1.45 to 1.47 Å and 1 Er at 2.26 to 2.46 Å", "O2, O5, O10, O11 and O12": "1 Cl at 1.41 to 1.43 Å", "O6": "2 H at 0.97 Å (108° apart) and 1 Er at 2.27 Å"}, "lowest_mixture_of_other_formulas": [{"formula": "O2", "space_group": "C2/m", "share_of_atoms": 0.579, "formation_energy_eV_per_atom": -0.028, "structure_is_from": "the Materials Project"}, {"formula": "Er(OH)2Cl", "space_group": "P2_1/m", "share_of_atoms": 0.316, "formation_energy_eV_per_atom": -2.329, "structure_is_from": "the Materials Project"}, {"formula": "Cl2", "space_group": "Cmce", "share_of_atoms": 0.105, "formation_energy_eV_per_atom": -0.108, "structure_is_from": "the Materials Project"}], "energy_above_that_mixture_meV_per_atom": 96}, "structure": {"cell": {"a": 6.668, "b": 8.047, "c": 9.441, "alpha": 76.76, "beta": 75.51, "gamma": 78.6}, "sites": [["Er", "2i", 0.1408, 0.1816, 0.1864], ["H", "2i", 0.1988, 0.4762, 0.301], ["H", "2i", 0.3321, 0.3135, 0.3772], ["Cl", "2i", 0.2086, 0.4114, 0.8044], ["Cl", "2i", 0.2793, 0.8336, 0.4866], ["Cl", "2i", 0.2953, 0.8208, 0.985], ["O", "2i", 0.0636, 0.5596, 0.8542], ["O", "2i", 0.1074, 0.3272, 0.7311], ["O", "2i", 0.1101, 0.8771, 0.9221], ["O", "2i", 0.1686, 0.8567, 0.6375], ["O", "2i", 0.201, 0.7057, 0.4433], ["O", "2i", 0.23, 0.3518, 0.3145], ["O", "2i", 0.2561, 0.2932, 0.9402], ["O", "2i", 0.2743, 0.9199, 0.1007], ["O", "2i", 0.2387, 1.0012, 0.3885], ["O", "2i", 0.3167, 0.6423, 0.0469], ["O", "2i", 0.397, 0.4668, 0.7154], ["O", "2i", 0.4984, 0.7965, 0.4825], ["O", "2i", 0.4739, 0.8631, 0.8667]], "relaxed_in": "r²SCAN", "before_relaxation": {"source": "a calculated one from the Materials Project", "space_group": "P-1", "cell": {"a": 6.961, "b": 8.05, "c": 9.726, "alpha": 76.67, "beta": 75.6, "gamma": 77.32}, "sites": [["Er", "2i", 0.1336, 0.1759, 0.1889], ["H", "2i", 0.198, 0.477, 0.2912], ["H", "2i", 0.3166, 0.3117, 0.3764], ["Cl", "2i", 0.2101, 0.4, 0.8076], ["Cl", "2i", 0.2706, 0.8316, 0.4908], ["Cl", "2i", 0.2971, 0.8213, 0.9771], ["O", "2i", 0.0743, 0.5623, 0.8416], ["O", "2i", 0.1179, 0.3166, 0.7322], ["O", "2i", 0.1252, 0.8855, 0.9055], ["O", "2i", 0.1297, 0.8932, 0.6187], ["O", "2i", 0.1978, 0.6966, 0.4557], ["O", "2i", 0.2243, 0.3505, 0.3096], ["O", "2i", 0.2332, 0.2869, 0.9491], ["O", "2i", 0.266, 0.9178, 0.0953], ["O", "2i", 0.2753, 0.9832, 0.3706], ["O", "2i", 0.3119, 0.64, 0.0355], ["O", "2i", 0.4032, 0.4386, 0.7306], ["O", "2i", 0.4691, 0.7803, 0.5201], ["O", "2i", 0.4778, 0.8608, 0.8714]]}}, "notes_on_the_results": {"notes": ["DFT reaches this structure both by itself and after a learned potential has taken the relaxation's first steps. No distortion of lower symmetry was looked for, except any that an order of spins or orbitals brings, so the crystal may be unstable against one.", "Through its 8 O, Er shares corners with 7 Cl. Through their 4 O, Cl1 and Cl2 each share corners with 2 Er. Through its 4 O, Cl3 shares corners with 3 Er.", "The formation energy is relative to hcp Er (taken without spin, though weak 5d moments would lower that metal by about 20 meV per atom in r²SCAN with 4f frozen), H₂ molecules, Cl₂ molecules and O₂ molecules.", "The relaxed crystal is itself among the listed phases, one from the Materials Project, and the Materials Project or the COD lists a sample in its space group.", "No moments survive from a start with parallel spins.", "The band gap is indirect, from the zone-boundary point k = (0.5, 0, 0) to a point near k = (−0.14, 0.02, 0.14). The least direct gap lies at a point near k = (−0.22, 0.05, 0.13). Here k is in the reciprocal axes of the conventional cell."]}, "run_times": {"relaxation_and_ground_state": ["The learned potential PET-OMat, first guess at the structure, which DFT may not use (38 atoms): 27 s on 4 vCPUs (AMD EPYC).", "Our DFT code, r²SCAN single point, 3 runs (38 atoms): from 11 s (18 k-points, spin-polarised) to 20 s (96 k-points) on 16 vCPUs (AMD EPYC), summing to 45 s.", "Our DFT code, r²SCAN relaxation, 3 runs (38 atoms): from 10 s (24 k-points, 2 steps) to 37 s (24 k-points, 16 steps) on 16 vCPUs (AMD EPYC), summing to 73 s.", "Our DFT code, r²SCAN single point with band energies, 3 runs (38 atoms, 24 k-points): from 11 s (bands at 15 k-points) to 24 s (bands at 94 k-points) on 16 vCPUs (AMD EPYC), summing to 47 s.", "Together these used 46 vCPU-minutes."]}}